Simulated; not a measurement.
{"formula": "Ca3AgSi3", "space_group": "C2/m", "property": "electric field gradients and quadrupole couplings", "method": {"name": "r²SCAN", "program": "dft", "known_error": "In our tests on 74 crystals, 83 quadrupole couplings of various elements lay typically 10% from the measured ones, and within 25% four times in five, though small ones can be far off."}, "notes": ["The gradients are for atoms at rest. Vzz is the tensor's principal value of largest size. A coupling is the size of eQVzz/h, for the isotope's tabulated quadrupole moment Q (Stone, IAEA, INDC(NDS)-0833, 2021). A site's number counts its element's sites in the structure's order."], "caution": "Some of these results are doubtful; see the notes after them.", "structure": {"cell": {"a": 10.672, "b": 4.469, "c": 14.182, "beta": 110.91}, "sites": [["Ca", "4i", 0.0431, 0, 0.3805], ["Ca", "4i", 0.1025, 0, 0.9231], ["Ca", "4i", 0.2459, 0, 0.2252], ["Ag", "4i", 0.2467, 0, 0.6064], ["Si", "4i", 0.3828, 0, 0.4572], ["Si", "4i", 0.3995, 0, 0.9254], ["Si", "4i", 0.46, 0, 0.7758]], "relaxed_in": "r²SCAN", "starting_structure": "a guess, made by putting other elements into another crystal's structure, and relaxing or resizing it with learned potentials"}, "values": {"sites": {"Ca1": {"Vzz_1e21_V_per_m2": 1.29, "asymmetry": 0.07, "Vzz_axis": "towards a neighbouring Si", "isotope": "43Ca", "quadrupole_coupling_size_MHz": 1.27, "highest_NQR_line_MHz": 0.273}, "Ca2": {"Vzz_1e21_V_per_m2": -0.74, "asymmetry": 0.14, "Vzz_axis": "at 50° to its shortest bond (to Si)", "isotope": "43Ca", "quadrupole_coupling_size_MHz": 0.729, "highest_NQR_line_MHz": 0.156}, "Ca3": {"Vzz_1e21_V_per_m2": 1.03, "asymmetry": 0.72, "Vzz_axis": "along b", "isotope": "43Ca", "quadrupole_coupling_size_MHz": 1.01, "highest_NQR_line_MHz": 0.205}, "Ag": {"Vzz_1e21_V_per_m2": 8.61, "asymmetry": 0.25}, "Si1": {"Vzz_1e21_V_per_m2": 2.16, "asymmetry": 0.16}, "Si2": {"Vzz_1e21_V_per_m2": 2.26, "asymmetry": 0.46}, "Si3": {"Vzz_1e21_V_per_m2": 2.73, "asymmetry": 0.52}}}, "ground_state": {"method": "r²SCAN", "program": "dft", "energy_above_hull_meV_per_atom": 0, "magnetic_order": "none"}, "notes_on_the_results": {"notes": ["At Ag, Si1, Si2 and Si3, a coarser mesh of k-points may change the gradient by up to a quarter, or by 0.04 × 10²¹ V/m² where it is small."]}, "run_times": {"this_property": ["r²SCAN single point with electric field gradients, 2 runs (14 atoms): 10 s (288 k-points) and 22 s (735 k-points) on 16 vCPUs (AMD EPYC)."]}}